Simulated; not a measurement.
{"formula": "Rb2MoI2Cl4", "space_group": "I4/mmm", "property": "a calculation that gave no result", "of": {"calculation": "magnetocrystalline anisotropy", "settings": {"functional": "r2SCAN", "self-consistent": false}}, "method": {"name": "magnetocrystalline anisotropy, for the crystal as relaxed in r²SCAN+U+rVV10 (U = 2.7 eV on Mo)", "program": "dft"}, "notes": ["The remaining notes are on the crystal's structure and ground state.", "r²SCAN+U+rVV10 can choose the wrong magnetic order, or give one to a crystal that really has none."], "caution": "The crystal's structure or ground state is in some doubt; see the notes after the results.", "structure": {"cell": {"a": 7.385, "c": 10.691}, "sites": [["Rb", "4d", 0, 0.5, 0.25], ["Mo", "2a", 0, 0, 0], ["I", "4e", 0, 0, 0.2622], ["Cl", "8h", 0.2282, 0.2282, 0]], "relaxed_in": "r²SCAN+U+rVV10 (U = 2.7 eV on Mo)", "starting_structure": "a calculated one, made by putting other elements into a structure from the Materials Project or the Crystallography Open Database and relaxing it with the learned potential PET-OMat"}, "ground_state": {"method": "r²SCAN+U+rVV10", "program": "dft", "energy_above_hull_meV_per_atom": 84, "magnetic_order": "antiferromagnetic"}, "notes_on_the_results": {"notes": ["The anisotropy is not settled, since the spins' response to spin–orbit coupling could not be solved in second variation. Self-consistent runs, which don't need that response, weren't made.", "The remaining notes are on the crystal's structure and ground state.", "The crystal's relaxation began in space group Fmmm with 9 atoms in the primitive cell, and ended within 0.03 Å of the higher symmetry of space group I4/mmm.", "The gap in r²SCAN+U+rVV10 may be too narrow, but a U on Mo or W can also open a gap in a crystal that is really a metal."]}, "run_times": {"this_calculation": ["r²SCAN single point with force-theorem magnetic anisotropy, stopped by an error (18 atoms, 32 k-points, spin-polarised): 89 s on 16 vCPUs (Intel Xeon).", "r²SCAN single point (18 atoms, 32 k-points, spin-polarised): 88 s on 4 vCPUs (Intel Xeon).", "pymatgen, Ewald sums of magnetic dipoles: 1 s on 4 vCPUs (Intel Xeon).", "Together these used 30 vCPU-minutes."]}}